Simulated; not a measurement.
{"material": "amorphous Ti₆₁Ta₃₃Nb₆ oxide", "nominal_atomic_percent": {"Nb": 1.88, "O": 68.7, "Ta": 10.33, "Ti": 19.09}, "how_its_cells_were_made": "The learned potential PET-MAD-S 1.6 cooled 6 melts of about 99 atoms (starting temperature 3800 to 4500 K) at 83 to 98 K/ps, with its pressure corrected to DFT's, to 45% of their starting temperature, and then to 300 K in a few ps. VASP, in r²SCAN+rVV10 without spin, then relaxed each glass's atoms and volume at 0 K. Springs kept the hot anions from pairing. So fast a quench leaves more disorder than a real glass has, and the composition may really crystallise or unmix.", "cells": 6, "density": {"method": "The volume that VASP's r²SCAN+rVV10 gave after the learned potential's quench.", "known_error": "It was 4% from the measured density (root mean square) in 45 oxide glasses and dense films.", "g_per_cm3": 5.42}, "thermal_conductivity": {"method": "Calculated by the harmonic theory of Allen and Feldman, in r²SCAN+rVV10 without spin, by our plane-wave PAW DFT code. That relaxed each cell's atoms again at its volume, to 0.003 eV/Å, and found its force constants by perturbation theory, at 500 eV and Γ. They were interpolated to 4×4×4 wavevectors, with the long-ranged forces of the Born charges. A mode's diffusivity sums its couplings to the others by the heat flux, and we gave that sum's delta function a Gaussian's standard deviation of 1.2 meV, which is four spacings of the lower half of the modes. The modes have Bose–Einstein statistics, and the structure is frozen at every temperature. Anharmonicity, the long free paths of sound waves, any electrons' heat and a film's interfaces are left out.", "known_error": "It usually reads low, and it failed its check on films. For about 55 bulk oxide glasses at room temperature, it gave a median 0.8 of the measured value, and 0.65 to 1.1 for eight in ten. About a quarter of those were measured as diffusivities, which we multiplied by our own heat capacities. For 19 oxide and nitride films the median was 0.8 too, but that range was 0.5 to 1.6, and it predicted the changes between one laboratory's films no better than assuming none. In–Zn and In–Ga–Zn oxides read 0.45 to 0.75, and no oxide of Hf or Zr could be checked. Other temperatures are nearly unchecked, and the cold values can be much lower still, as Si₃N₄'s was at 100 K.", "numerical_tests": "In tests on three to fourteen oxide cells each, other k-points, a higher cutoff or HSE06 moved the value at 300 K by under 2%. Twice the atoms moved Al₂O₃'s by 2%, and SiO₂'s by −1 ± 8%. VASP's force constants, with our own sum, agreed within 3% in two cells.", "cautions": ["Some of these results are doubtful; see the notes after them."], "at_300_k_w_per_m_k": 0.918, "its_standard_error_over_the_cells": 0.02, "by_cell_at_300_k_w_per_m_k": {"1": 0.846, "2": 0.941, "3": 0.889, "4": 0.989, "5": 0.874, "6": 0.966}, "thermal_diffusivity_at_300_k_mm2_per_s": 0.376, "by_temperature_w_per_m_k": {"100 K": 0.424, "150 K": 0.608, "200 K": 0.745, "250 K": 0.845, "300 K": 0.918, "400 K": 1.01, "500 K": 1.07, "600 K": 1.1}, "notes_on_the_results": {"cautions": ["In cell 4, some interpolated modes away from Γ are imaginary, and are left out."]}}, "minimum_thermal_conductivity": {"method": "Cahill and Pohl's formula, for comparison, with the speeds of sound from Voigt's averages of VASP's r²SCAN+rVV10 elastic constants. For those a learned potential proposed how the ions follow a strain.", "known_error": "For about 75 oxides and nitrides, the value at 300 K was a median 1.0 times the measured one, and 0.7 to 1.6 for eight in ten. Such cells' Young's moduli average about a fifth under the measured ones, so the speeds are probably a tenth low.", "longitudinal_and_transverse_speeds_km_per_s": [5.07, 2.73], "at_300_k_w_per_m_k": 0.97, "at_high_temperature_w_per_m_k": 1.1}, "thermodynamics": {"method": "Our harmonic sums over the same r²SCAN+rVV10 modes of our DFT code, at constant volume.", "known_error": "They weren't checked against measurements. They leave out anharmonicity, expansion, the glass transition and the configurational entropy.", "heat_capacity_j_per_g_k": {"100 K": 0.175, "150 K": 0.272, "200 K": 0.348, "250 K": 0.407, "300 K": 0.45, "400 K": 0.507, "500 K": 0.54, "600 K": 0.561}, "vibrational_entropy_at_300_k_j_per_k_and_mole_of_atoms": 18.5, "zero_point_energy_mev_per_atom": 73.5}, "vibrations": {"method": "Our sums over the same harmonic r²SCAN+rVV10 modes and Allen–Feldman diffusivities of our DFT code, with the cells pooled. A participation ratio is 1 where all atoms share a mode's energy equally.", "known_error": "They weren't checked against measurements. In four cells of various glasses, VASP's wavenumbers agreed within about 5 cm⁻¹ (root mean square). So small a cell describes the lowest band poorly, and overstates a localised mode's participation ratio.", "columns": ["per cent of the modes", "their mean diffusivity in mm²/s", "per cent of the conductivity at 300 K", "their mean participation ratio at Γ", "per cent of the infrared intensity at Γ, by the Born charges of every cell"], "by_wavenumber_per_cm": {"0 to 100": [7.7, 0.602, 16.8, 0.22, 0.9], "100 to 200": [16.1, 0.419, 23.5, 0.39, 5.1], "200 to 300": [16.9, 0.385, 21.0, 0.45, 13.2], "300 to 400": [15.1, 0.342, 15.0, 0.43, 17.2], "400 to 500": [13.5, 0.288, 9.7, 0.37, 17.9], "500 to 600": [10.8, 0.28, 6.4, 0.31, 18.8], "600 to 700": [8.4, 0.251, 3.7, 0.26, 16.4], "700 to 800": [4.0, 0.297, 1.6, 0.24, 5.0], "800 to 900": [4.5, 0.369, 1.8, 0.24, 3.7], "900 to 1000": [2.9, 0.24, 0.6, 0.13, 1.8], "1000 to 1100": [0.2, 0.014, 0.0, 0.05, 0.1]}}, "dielectric_response": {"method": "Perturbation theory in r²SCAN+rVV10 by our DFT code, on a shifted 2×2×2 mesh, with the ions' part from the harmonic modes at Γ. One soft mode can dominate that part in a cell, so these are medians over every cell.", "known_error": "These weren't themselves checked against measurements. In 356 oxide cells both constants were a median 2% above those of a method in VASP, whose static constant erred by about 25% against measured oxides. That one was 1.6 to 1.8 times too high for five of nine films with much La or Zr, and only 0.4 to 0.6 of the four highest measured constants, those of Nb₂O₅, SrTa₂O₆, LaLuO₃ and a bismuth borate.", "electronic_dielectric_constant": 5.08, "static_dielectric_constant": 26.8, "mean_born_charges_e": {"Nb": 6.3, "O": -2.61, "Ta": 6.48, "Ti": 5.28}}, "run_times": ["r²SCAN+rVV10 relaxation, perturbation theory with a field and Allen–Feldman sums in our DFT code, 6 runs (99 atoms): 511 to 572 s each on 16 vCPUs (AMD EPYC)."]}